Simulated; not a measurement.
{"formula": "Y3AuZn2", "space_group": "P4/mmm", "property": "Mössbauer parameters", "of": {"nucleus": "197Au"}, "method": {"name": "r²SCAN", "program": "dft", "known_error": "Those of linear gold(I) were 11 to 38% too small, and those of square-planar gold(III) up to 1.9 mm/s off, most of all where the measured one is near zero."}, "notes": ["Spin–orbit coupling is left out, which can move the gradients at and beside Au. In our tests it moved some heavy elements' by next to nothing, and Bi's in Bi₂Se₃ by over half.", "The line was fitted to shifts from −1.47 to +2.45 mm/s, so one outside that range may be further off."], "structure": {"cell": {"a": 3.577, "c": 10.662}, "sites": [["Y", "1a", 0, 0, 0], ["Y", "2g", 0, 0, 0.3327], ["Au", "1d", 0.5, 0.5, 0.5], ["Zn", "2h", 0.5, 0.5, 0.1616]], "relaxed_in": "r²SCAN", "starting_structure": "a calculated one from the Alexandria database"}, "values": {"sites": {"Au": {"isomer_shift_mm_per_s": null, "quadrupole_splitting_mm_per_s": -0.93, "Vzz_1e21_V_per_m2": -8.74, "asymmetry": 0, "Vzz_axis": "along c"}}}, "ground_state": {"method": "r²SCAN", "program": "dft", "energy_above_hull_meV_per_atom": 11, "magnetic_order": "none"}, "notes_on_the_results": {"notes": ["The parameters are for atoms at rest. Velocities are for the γ ray of 77.3 keV. The splitting has the sign of eQVzz, for the ground level's tabulated quadrupole moment Q of +547 mb (Stone, IAEA, INDC(NDS)-0833, 2021).", "At Au the isomer shift comes out as +6.03 mm/s.", "By Löwdin's projections in the DFT code, Au's d orbitals hold 9.59 electrons, and dxy + dx²−y² − (dxz + dyz)/2 − dz² is +0.01, with z along the axis of Vzz. These counts move charge from anions to cations, so they compare only between sites with like neighbours, and to about 0.03 electron. A positive imbalance makes Vzz more positive, but uneven p orbitals, which aren't counted, often outweigh it.", "The isomer shift is against a source in Pt, from the density at the nucleus by a straight line that is fitted to the measured shifts of 12 sites. It misses those by nearly a fifth of their range, so the shift isn't given as a value."]}, "run_times": {"this_property": ["r²SCAN single point with electric field gradients (6 atoms, 2,890 k-points): 70 s on 4 vCPUs (Intel Xeon).", "r²SCAN single point with electric field gradients on a coarser k-mesh as a check (6 atoms, 1,296 k-points): 23 s on 4 vCPUs (Intel Xeon).", "r²SCAN single point (6 atoms, 726 k-points): 13 s on 4 vCPUs (AMD EPYC).", "Together these used 7.1 vCPU-minutes."]}}